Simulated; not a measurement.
{"formula": "Y2W3O12", "space_group": "Pbcn", "property": "point defect", "of": {"defect": "N on O's site", "site": ["O", "8d", 0.0329, 0.1802, 0.431]}, "method": {"name": "r²SCAN supercell at one k-point, searched from several starting structures in PBEsol, corrected for its size, and set against HSE06's band edges", "program": "VASP 6.6.1, with our DFT code for the band edges and the permittivity, and pydefect 0.10.1 for the correction", "known_error": "Twenty-four acceptors' levels were 0.26 eV from measured ones on average, and mostly too deep; formation energies were 0.5 eV off for Schottky and Frenkel pairs, nearly all in halides, and a like calculation of neutral oxygen vacancies was 0.8 eV off."}, "notes": ["The band edges are HSE06's, by our DFT code, 6.2 eV apart. Aligned by the mean electrostatic potential, HSE06's valence-band top lies 0.71 eV below r²SCAN's, and its conduction-band bottom 0.42 eV above r²SCAN's, whose gap is 5.02 eV with the supercell's settings. These values leave out spin–orbit coupling, which narrows the ground state's gap by 0.02 eV. Unless it is said below, a deep level stays put while those edges move, so its depth changes by that edge's shift.", "Only the nearest neighbours are listed, so longer bonds may be left out.", "The remaining notes are on the crystal's structure and ground state.", "A real form can lie above another if it is made at high pressure or temperature. DFT can also misrank two forms, as r²SCAN puts rutile above anatase, and hcp Co above bcc.", "In a wide-gap oxide of Ti, V, Nb, Ta, Mo or W, the gap in r²SCAN is typically 0 to 15% below the measured edge of absorption, by our tests."], "caution": "Some of these results are doubtful; see the notes after them.", "values": {"stable_charges": null, "transition_levels": null, "formation_energy_with_fermi_level_at_valence_band_top_eV": null, "formation_energy_with_fermi_level_in_mid_gap_eV": null}, "structure": {"cell": {"a": 14.05, "b": 10.05, "c": 10.158}, "sites": [["Y", "8d", 0.1179, 0.2508, 0.032], ["W", "4c", 0, 0.5256, 0.25], ["W", "8d", 0.143, 0.1085, 0.3844], ["O", "8d", 0.0329, 0.1802, 0.431], ["O", "8d", 0.0616, 0.3727, 0.8646], ["O", "8d", 0.0831, 0.4232, 0.1662], ["O", "8d", 0.139, 0.0658, 0.9121], ["O", "8d", 0.1627, 0.1394, 0.2145], ["O", "8d", 0.236, 0.18, 0.4794]], "relaxed_in": "r²SCAN", "starting_structure": "a calculated one from the Materials Project"}, "ground_state": {"method": "r²SCAN", "program": "our DFT code", "energy_above_hull_meV_per_atom": 17, "magnetic_order": "none"}, "notes_on_the_results": {"notes": ["Charges from +3 to −1 were calculated, in a supercell of 68 atoms whose images lie 10.1 Å apart. There, at one mean-value k-point, away from Γ, VASP relaxed 20 defect structures with PBEsol, and then, with r²SCAN, the best at each charge that the defect held. A relaxation stops, often at its first step in the second functional, once it is predicted to gain under 4 meV more in the first or 8 meV in the second, and that gain is counted. One that runs out of steps may have up to 50 meV left. The size correction (after Kumagai and Oba) uses a static permittivity of 5.9 to 6.3 by axis. Of three sites it is on the one that is lowest at a charge of −1, by 0.02 and 0.03 eV in PBEsol. Its other charges were started only there, and on another site its levels may differ. Of the six sites that O has, only three were calculated.", "The defect's levels aren't settled, since at a charge of +3 the whole cell rearranged. Started from the same rearrangement, the perfect supercell gains nothing that matters in PBEsol, so the rearrangement is the defect's own, and reaches too far for this cell.", "The study goes on without counting those runs of the defect, so none of the numbers below is settled. As the Fermi level rises through the gap, the defect's charge goes from +2 to +1, then 0, then −1. (+2/+1) lies 1.26 eV above the valence-band top and 4.90 eV below the conduction-band bottom. (+1/0) lies 1.60 eV above the valence-band top and 4.56 eV below the conduction-band bottom. (0/−1) lies 2.83 eV above the valence-band top and 3.33 eV below the conduction-band bottom. A missing state could only deepen the acceptor level.", "At a charge of −1, it has 1 W at 1.75 Å and 1 Y at 2.22 Å, where O had 1 W at 1.77 Å and 1 Y at 2.27 Å. At a charge of 0, with one unpaired electron and 66% of the atoms' spin on one N, it has 1 W at 1.83 Å and 1 Y at 2.35 Å, where O had 1 W at 1.77 Å and 1 Y at 2.27 Å. At a charge of +1, it has 1 O at 1.43 Å, 1 W at 1.89 Å and 1 Y at 2.35 Å, where O had 1 W at 1.77 Å and 1 Y at 2.27 Å, and lies 0.8 Å off the site, and one O atom has moved 1.0 Å towards the defect's site. At a charge of +2, with one unpaired electron and 58% of the atoms' spin on one N, it has 1 O at 1.35 Å and 1 Y at 2.45 Å, where O had 1 W at 1.77 Å and 1 Y at 2.27 Å (of which 1 W is now 2.02 Å away), and lies 0.9 Å off the site, and one O atom has moved 1.1 Å towards the defect's site.", "Formation energy, not settled: 3.54 eV with the Fermi level in mid-gap (0.93 eV at the valence-band top and 0.46 eV at the conduction-band bottom), under the conditions of growth that favour the defect most, with chemical potentials, counted from the elements at 0 K, of −1.03 eV for N and −2.45 eV for O, in equilibrium with N₂ gas at 1000 K and 1 bar, solid Y₂WO₆ from the Materials Project and solid W₉O₂₆ (structure by analogy).", "At a charge of 0 the defect can capture an electron from the conduction-band bottom, which frees 3.33 eV. Its luminescence isn't settled, since its levels aren't, so these numbers are only for information. The atoms then move, by 2.6 amu^½ Å in mass-weighted distance, and give 1.02 eV to phonons, so the emission peaks at 2.31 eV. Of that relaxation, 0.34 eV is the correction for the cell's size, mostly for the ions' polarisation beyond it. The motion and its forces are only those within the cell. By the forces that set off that motion, the phonons' mean energy is 73 meV, and so the Huang–Rhys factor is 14. That makes the band 0.64 eV wide at half its height in the cold, and 0.68 eV at 300 K. The two states' parabolas cross 1.3 eV up, which is the classical barrier to capture without light. Any error in HSE06's gap passes into these energies.", "At a charge of +3 at least one starting structure didn't settle, or rearranged the whole cell, and is left out.", "These further numbers aren't settled. Another state at a charge of +3 isn't counted, since the whole cell rearranged. If it is counted, then by r²SCAN's own states, at +3, +2, +1, 0 and −1, (+3/+1) lies 1.36 eV above the valence-band top.", "The remaining notes are on the crystal's structure and ground state.", "The crystal lies 17 meV per atom above another structure of this formula, one built by analogy in space group C2/c."]}, "run_times": {"this_property": ["Our DFT code, r²SCAN single point (68 atoms, 8 k-points): 15 s on 16 vCPUs (AMD EPYC).", "Our DFT code, HSE06 single point with band energies (68 atoms, 4 k-points, bands at 3 k-points): 12 min on 32 vCPUs (AMD EPYC).", "Our DFT code, r²SCAN single point with band energies (68 atoms, 18 k-points, bands at 4 k-points): 21 s on 16 vCPUs (AMD EPYC).", "Our DFT code, r²SCAN DFPT Γ-point phonons, permittivity and Born charges with their ground state (68 atoms, 8 k-points, further k-points of its own for the field's response): 7.8 min on 16 vCPUs (AMD EPYC).", "pydefect, finite-size charge corrections, 24 runs: 2 to 4 s each on 4 vCPUs, summing to 65 s.", "Its runs, timed or not, include those on the perfect crystal, and any on an element, but not those behind its hull of competing phases."]}}